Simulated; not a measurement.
{"material": "amorphous In₅₆Sn₃₆Ge₈ oxide", "family": "amorphous oxide semiconductors", "design": {"base": "In", "second": "Sn", "second_percent": 36, "third": "Ge", "third_percent": 8, "fourth": null, "fourth_percent": 0}, "nominal_atomic_percent": {"Ge": 2.94, "In": 20.59, "O": 63.24, "Sn": 13.24}, "method": "One cell of this glass, which learned potentials quenched from the melt and DFT then relaxed. One cell's values scatter about the glass's. Springs kept the hot anions from pairing. So fast a quench leaves more disorder than a real glass has, and the composition may really crystallise or unmix. VASP then calculated the cells in r²SCAN+rVV10 at one k-point, without spin. A cell counts as relaxed if no force is over 0.15 eV/Å. A learned potential proposes how the ions follow a strain or a field, and directions in which it slides are pinned. That can leave one cell's modulus a fifth too high. The moduli are Voigt's averages, an upper bound. Neighbours are counted within 1.32 times the cation's usual distance to its three nearest anions, and their means are over the cations. The mean bond length averages each kind of bond's median. The formation energy is from the elements' crystals and molecules, whose runs had their own cutoff and k-meshes, with no correction. The electrons' responses are plain r²SCAN's. The spectrum is of independent electrons on a finer mesh, with the empty bands raised by HSE06's shift. Tauc's line is fitted where α is 30,000 to 200,000 per cm, and no gap is given where it ends well below the cells' lowest transitions. The index is at 633 nm, from ε∞ in a finite field, with that spectrum's dispersion.", "check_against_measurements": {"summary": "Against measurements on dense films and bulk glasses of oxides and oxynitrides, this method's mean error, and its root-mean-square error in a change, were: density 1% low and 5% (45 cases); Young's modulus 18% low and 21% (29 cases); index 1% high and 3% (34 cases); dielectric constant κ 3% low and 37% (76 cases); Tauc gap 13% low and 23% (31 cases, and 1 with no value). Over amorphous materials of all sorts, they were 1% high and 2% for 50 bond lengths, and 1% high and 13% for 53 coordination numbers. No formation energy or thermal conductivity was compared.", "properties": {"density": {"bar": "met", "least_change_taken_as_resolved": "12%"}, "Young's modulus": {"bar": "missed, with an error in a change of 21% (23% among films), against a bar of 11% and 64% for predicting no change", "least_change_taken_as_resolved": "26%"}, "refractive index": {"bar": "missed, with an error in a change of 4.1% among films, against a bar of 3.5% and 19% for predicting no change", "least_change_taken_as_resolved": "7%"}, "dielectric constant κ": {"bar": "missed, with an error in a change of 37% (45% among films), against a bar of 15% and 90% for predicting no change", "least_change_taken_as_resolved": "57%"}, "mean bond length": {"bar": "missed, with an error in a change of 2.7% among films, against a bar of 2% and 22% for predicting no change", "least_change_taken_as_resolved": "4%"}, "mean coordination number": {"bar": "missed, with an error in a change of 13% (15% among films), against a bar of 10% and 69% for predicting no change", "least_change_taken_as_resolved": "17%"}}}, "atoms_in_the_cell": {"Ge": 3, "In": 22, "O": 65, "Sn": 13}, "density_g_per_cm3": 6.632, "youngs_modulus_gpa": 121.352, "mean_coordination": 5.632, "mean_bond_length_angstrom": 2.099, "formation_energy_ev_per_atom": -1.782, "bulk_modulus_gpa": 112.335, "shear_modulus_gpa": 45.968, "failures": [], "structure_from_the_learned_potential": {"cubic_cell_side_angstrom": 11.01, "positions_angstrom": {"Ge": [[2.364, 2.985, 4.653], [8.641, 3.499, 4.285], [5.725, 6.555, 2.452]], "In": [[10.153, 3.295, 7.003], [9.715, 9.324, 9.529], [0.295, 0.996, 8.928], [10.67, 8.488, 6.603], [6.814, 8.759, 7.256], [8.039, 6.467, 4.421], [3.432, 0.141, 3.069], [6.495, 3.296, 7.278], [10.096, 4.214, 10.876], [6.449, 9.472, 3.698], [8.639, 0.314, 6.306], [4.546, 6.046, 5.51], [7.754, 1.421, 1.584], [5.556, 3.635, 0.082], [10.954, 7.153, 0.707], [5.495, 3.161, 3.75], [4.763, 6.417, 8.855], [0.082, 5.689, 3.516], [0.108, 2.102, 2.379], [5.2, 0.467, 9.678], [1.58, 8.434, 3.703], [1.024, 10.347, 1.147]], "O": [[2.357, 1.785, 6.116], [1.835, 2.541, 9.064], [8.61, 5.489, 9.986], [3.408, 4.012, 0.77], [7.122, 4.39, 4.404], [10.34, 6.811, 7.894], [9.041, 8.046, 0.004], [8.662, 2.757, 0.308], [10.079, 5.529, 1.663], [8.28, 8.36, 3.574], [6.056, 2.066, 5.45], [7.011, 7.381, 8.969], [8.367, 4.386, 7.181], [3.107, 5.062, 8.526], [10.741, 1.143, 6.93], [5.836, 10.481, 8.002], [3.61, 7.774, 10.103], [8.87, 9.444, 7.514], [6.221, 8.035, 1.204], [3.096, 7.486, 4.934], [4.608, 2.037, 7.71], [4.102, 10.355, 5.192], [5.545, 5.179, 7.144], [4.664, 5.112, 3.375], [1.382, 9.481, 5.859], [0.577, 5.682, 10.238], [10.009, 2.857, 9.042], [9.003, 2.336, 5.502], [5.703, 5.68, 10.628], [0.693, 2.249, 4.371], [10.035, 10.419, 4.99], [5.071, 10.141, 2.345], [4.114, 6.904, 1.808], [10.248, 0.293, 1.833], [1.779, 4.328, 3.519], [6.82, 10.264, 5.628], [0.407, 9.769, 8.347], [0.951, 4.34, 7.097], [4.284, 2.068, 10.508], [3.189, 10.236, 7.873], [7.819, 10.945, 2.991], [6.103, 2.676, 1.876], [9.591, 4.956, 4.695], [5.949, 7.263, 4.094], [7.685, 1.482, 7.684], [1.522, 6.65, 2.273], [2.032, 7.654, 7.855], [7.226, 5.808, 1.949], [1.479, 10.686, 3.693], [9.572, 0.317, 9.882], [6.983, 0.631, 10.732], [3.368, 4.099, 5.705], [2.66, 9.25, 1.971], [10.927, 8.753, 2.28], [0.008, 7.395, 4.758], [3.871, 10.23, 10.637], [1.605, 0.284, 10.342], [7.899, 7.131, 6.372], [9.121, 2.753, 2.815], [0.791, 8.754, 10.7], [0.657, 3.085, 0.676], [3.64, 2.175, 3.718], [4.869, 7.759, 7.022], [6.68, 3.189, 9.388], [2.118, 1.191, 1.723]], "Sn": [[2.95, 5.276, 2.15], [2.397, 2.259, 0.017], [0.875, 0.418, 5.446], [3.214, 8.834, 6.456], [2.92, 3.253, 7.565], [5.186, 0.52, 6.405], [4.302, 8.75, 0.852], [9.513, 9.872, 3.103], [1.204, 5.902, 8.387], [2.263, 9.306, 9.376], [7.428, 6.768, 0.032], [8.415, 6.124, 8.063], [8.224, 1.835, 9.599]]}}, "structure_relaxed_by_dft": {"cubic_cell_side_angstrom": 11.008, "positions_angstrom": {"Ge": [[2.362, 2.987, 4.66], [8.629, 3.497, 4.286], [5.722, 6.548, 2.442]], "In": [[10.156, 3.299, 6.986], [9.738, 9.314, 9.52], [0.29, 1.019, 8.93], [10.671, 8.485, 6.59], [6.817, 8.759, 7.272], [8.047, 6.472, 4.422], [3.432, 0.143, 3.059], [6.5, 3.291, 7.28], [10.088, 4.215, 10.876], [6.436, 9.466, 3.714], [8.635, 0.309, 6.307], [4.569, 6.042, 5.5], [7.772, 1.412, 1.594], [5.569, 3.632, 0.1], [10.95, 7.156, 0.709], [5.488, 3.152, 3.759], [4.765, 6.41, 8.853], [0.078, 5.678, 3.511], [0.123, 2.113, 2.394], [5.205, 0.489, 9.679], [1.578, 8.434, 3.696], [1.008, 10.357, 1.139]], "O": [[2.375, 1.776, 6.124], [1.848, 2.548, 9.065], [8.614, 5.492, 9.981], [3.397, 4.037, 0.754], [7.108, 4.395, 4.411], [10.348, 6.815, 7.897], [9.043, 8.046, 0.005], [8.646, 2.769, 0.311], [10.073, 5.527, 1.663], [8.277, 8.355, 3.561], [6.035, 2.056, 5.459], [7.013, 7.383, 8.973], [8.368, 4.384, 7.185], [3.108, 5.067, 8.528], [10.739, 1.15, 6.927], [5.843, 10.477, 8.017], [3.61, 7.775, 10.095], [8.882, 9.441, 7.515], [6.215, 8.03, 1.183], [3.099, 7.469, 4.919], [4.606, 2.033, 7.727], [4.105, 10.341, 5.183], [5.544, 5.167, 7.143], [4.663, 5.104, 3.355], [1.391, 9.472, 5.849], [0.579, 5.688, 10.239], [10.007, 2.863, 9.035], [8.977, 2.327, 5.505], [5.706, 5.673, 10.624], [0.682, 2.254, 4.399], [10.041, 10.412, 4.991], [5.066, 10.117, 2.345], [4.099, 6.92, 1.816], [10.232, 0.309, 1.841], [1.775, 4.313, 3.501], [6.816, 10.251, 5.64], [0.425, 9.784, 8.331], [0.953, 4.345, 7.095], [4.287, 2.066, 10.542], [3.208, 10.234, 7.852], [7.805, 10.945, 3.019], [6.107, 2.66, 1.888], [9.595, 4.944, 4.701], [5.95, 7.256, 4.092], [7.684, 1.48, 7.689], [1.51, 6.657, 2.275], [2.039, 7.652, 7.841], [7.232, 5.801, 1.938], [1.476, 10.7, 3.69], [9.573, 0.309, 9.876], [6.99, 0.619, 10.744], [3.367, 4.109, 5.703], [2.645, 9.256, 1.955], [10.915, 8.758, 2.274], [11.007, 7.388, 4.758], [3.876, 10.234, 10.622], [1.604, 0.298, 10.341], [7.904, 7.135, 6.37], [9.127, 2.754, 2.814], [0.788, 8.753, 10.685], [0.647, 3.085, 0.67], [3.634, 2.174, 3.712], [4.875, 7.753, 7.02], [6.663, 3.17, 9.391], [2.112, 1.205, 1.727]], "Sn": [[2.943, 5.288, 2.147], [2.396, 2.271, 0.02], [0.887, 0.415, 5.458], [3.219, 8.816, 6.445], [2.933, 3.258, 7.566], [5.168, 0.509, 6.422], [4.292, 8.751, 0.845], [9.504, 9.876, 3.109], [1.211, 5.905, 8.389], [2.269, 9.322, 9.367], [7.43, 6.768, 0.028], [8.422, 6.126, 8.056], [8.223, 1.83, 9.602]]}}, "run_times": ["melt and quench on the learned potential PET-MAD-S 1.6 (with VASP's single points, to correct its pressure), 6 runs (98 to 103 atoms): 3,600 to 8,175 s each on 16 vCPUs (AMD EPYC).", "r²SCAN+rVV10 relaxation in VASP, 6 runs (98 to 103 atoms): 606 to 5,011 s each on 16 vCPUs (AMD EPYC, Intel Xeon).", "r²SCAN response to a field in VASP, 4 runs (98 atoms): 2,494 to 3,692 s each on 16 vCPUs (AMD EPYC).", "r²SCAN+rVV10 force constants in VASP, 4 runs (98 atoms): 1,282 to 1,986 s each on 16 vCPUs (AMD EPYC, Intel Xeon).", "r²SCAN+rVV10 elastic constants in VASP, 6 runs (98 to 103 atoms): 1,845 to 3,150 s each on 16 vCPUs (AMD EPYC, Intel Xeon).", "HSE06 levels in VASP, 4 runs (98 atoms): 334 to 412 s each on 16 vCPUs (AMD EPYC, Intel Xeon).", "r²SCAN optical spectrum in VASP, 4 runs (98 atoms): 1,915 to 1,969 s each on 16 vCPUs (AMD EPYC)."]}